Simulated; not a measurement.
{"formula": "Ta2Cr3Si", "space_group": "P6_3/mmc", "property": "electric field gradients and quadrupole couplings", "method": {"name": "r²SCAN", "program": "dft", "known_error": "In our tests on 74 crystals, 83 quadrupole couplings of various elements lay typically 10% from the measured ones, and within 25% four times in five, though small ones can be far off."}, "notes": ["The gradients are for atoms at rest. Vzz is the tensor's principal value of largest size. A coupling is the size of eQVzz/h, for the isotope's tabulated quadrupole moment Q (Stone, IAEA, INDC(NDS)-0833, 2021).", "Spin–orbit coupling is left out, which can move the gradients at and beside Ta. In our tests it moved some heavy elements' by next to nothing, and Bi's in Bi₂Se₃ by over half.", "The remaining notes are on the crystal's structure and ground state.", "r²SCAN puts the magnetic metals Cr, Fe and Co too low in energy beside many of their compounds, so one that has been made can seem unstable, most of all where that element is among its competing phases."], "caution": "Some of these results are doubtful; see the notes after them.", "structure": {"cell": {"a": 4.83, "c": 8.062}, "sites": [["Ta", "4f", "1/3", "2/3", 0.0649], ["Cr", "6h", 0.828, 0.656, 0.25], ["Si", "2a", 0, 0, 0]], "relaxed_in": "r²SCAN", "starting_structure": "a calculated one from the Materials Project"}, "values": {"sites": {"Ta": {"Vzz_1e21_V_per_m2": -8.29, "asymmetry": 0.0, "isotope": "181Ta", "quadrupole_coupling_size_MHz": 635, "highest_NQR_line_MHz": 136}, "Cr": {"Vzz_1e21_V_per_m2": 5.12, "asymmetry": 0.72, "Vzz_axis": "along c", "isotope": "53Cr", "quadrupole_coupling_size_MHz": 18.6, "highest_NQR_line_MHz": 10.1}, "Si": {"Vzz_1e21_V_per_m2": -3.78, "asymmetry": 0.0}}}, "ground_state": {"method": "r²SCAN", "program": "dft", "energy_above_hull_meV_per_atom": 22, "magnetic_order": "none"}, "notes_on_the_results": {"notes": ["By Löwdin's projections, Cr's d orbitals hold 5.24 electrons, and dxy + dx²−y² − (dxz + dyz)/2 − dz² is +0.10, with z along the axis of Vzz. These counts move charge from anions to cations, so they compare only between sites with like neighbours, and to about 0.03 electron. A positive imbalance makes Vzz more positive, but uneven p orbitals, which aren't counted, often outweigh it.", "At Ta and Si, a coarser mesh of k-points may change the gradient by up to a quarter, or by 0.04 × 10²¹ V/m² where it is small."]}, "run_times": {"this_property": ["r²SCAN single point with electric field gradients (12 atoms, 1,352 k-points): 13 s on 16 vCPUs (Intel Xeon).", "r²SCAN single point with electric field gradients (12 atoms, 600 k-points): 18 s on 4 vCPUs (Intel Xeon).", "r²SCAN single point (12 atoms, 600 k-points): 30 s on 4 vCPUs (Intel Xeon).", "Together these used 6.7 vCPU-minutes."]}}